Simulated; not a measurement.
{"step": "SiClN(C(CH3)(NCH(CH3)2))(CH(CH3)2)* → SiN(C(CH3)(NCH(CH3)2))(CH(CH3)2)* + Cl*", "face": "NiSi(111)", "about": "Part of a network of reactions for the thermal atomic layer deposition of NiSi on itself. The slab was cut from the crystal at rev-vdW-DF2's lattice (a = 5.156, b = 3.364, c = 5.600 Å), and is 8.2 Å thick, with its lowest 57% of atoms held and Ni and Si outermost. In rev-vdW-DF2 it had the lowest surface energy, by only 1 to 3%, of 39 endings of 9 low-index faces that aren't polar, each in its smallest cell, at chemical potentials midway between those of the film's equilibria with its two neighbouring solids. In rev-vdW-DF2's tests of this slab with Cl, CO and an adatom, a finer k-mesh than the energies' moved an energy of adsorption by up to 0.01 eV (0.8%), a wider cell (where the site was the same) by 0.009 eV (0.7%), and more held layers by 0.03 eV (2.3%), where the percentages are of those energies' mean size.", "method": "Plane-wave PAW DFT in our DFT code. rev-vdW-DF2 made the structures and vibrations, from starts that learned potentials proposed, and r²SCAN+rVV10, optB88-vdW and RPBE are single points on those structures. optB88-vdW is close kin to rev-vdW-DF2, so their agreement shows little, and RPBE has no dispersion, so it binds large fragments too weakly. A star marks what is adsorbed. Each fragment is alone in its cell on a clean face, where a film that grows is crowded and rough. Energies are electronic, with no zero-point energy unless they say so. The slab is Ni56Si64, with its lowest 68 atoms held, in a cell of 1.54 nm² by 27.5 Å, with a dipole correction. Its k-mesh is 2×2 shifted for structures and 3×3 shifted for energies, which are extrapolated from a Gaussian smearing of 0.2 eV. Each energy had a search for lower electronic states. rev-vdW-DF2's also tested for a magnet, and the other methods have spin only where it found one. Wavenumbers are with the slab held still, so by the reduced mass the stretch of a bond to one of its atoms is too low, by up to about half where that atom is much the lighter. Reactants and products are each at their lowest found, and apart, from runs that aren't among those timed here. Atoms count as bonded within 1.22 times the sum of their covalent radii plus 0.1 Å, and hollows of different stacking aren't told apart.", "search": "The learned potential PET-MAD began 18 scans and 40 guesses with the bonds half made, and refined the lowest, which it also tried at 24 other places. Another learned potential climbed from 32 copies of the lowest tops. DFT tried 4 of the lowest paths, and a lower one may exist. Moves between sites and conformers are taken to be faster than the step. One calculator jumped between all these structures, which is the likely cause of any warning on its trajectory's energy.", "known_errors": ["Against 15 barriers of small molecules on Ru, Rh, Ir and NiAl, derived from measurements (three are those of functionals that match molecular beams, one of them RPBE), the mean absolute error was 0.41 eV (46% of the mean size) in rev-vdW-DF2, 0.50 (55%) in r²SCAN+rVV10, 0.35 (39%) in optB88-vdW and 0.16 (18%) in RPBE. On average rev-vdW-DF2 put the 7 from the gas 0.56 eV (77%) too low, the 5 splittings on the surface 0.29 eV (31%) too low and the 3 recombinations 0.28 eV (22%) too high. In rev-vdW-DF2, 29 differences between them of over 0.2 eV (0.87 on average) were 58% off, and 86% had the right sign. So rev-vdW-DF2 missed our pass mark (0.2 eV and 25%, with differences under 50% off and 85% right in sign). RPBE met it. Trends between faces are barely tested. No measured case had a halogen, a precursor or a large ligand, or was on Mo or a silicide.", "A random 162 steps were searched again on PET-MAD alone, about three times as hard and from another seed. In rev-vdW-DF2 its top was over 0.1 eV lower (about 14% of a typical barrier) in 24, and that much higher in 11. Only 10 of the lower ones were converged saddles that lead to the products, and those were at most 0.5 eV lower.", "As a test of the program alone, VASP made r²SCAN+rVV10 single points on the same structures for 1099 steps of smaller fragments without spin. Its barriers differed from our DFT code's by a mean 0.004 eV (0.6% of their mean size), and by at most 0.03."], "outcome": "The top is a saddle that was converged on DFT's forces, with a negative curvature along its mode. DFT relaxations from its two sides gave the structures before and after it. Those could stop at 0.05 eV/Å, so either may be a shelf and no true minimum.", "top_above_the_reactants_eV": {"rev-vdW-DF2": 0.32, "r²SCAN+rVV10": 0.31, "optB88-vdW": 0.33, "RPBE": 0.4, "range": "0.09 eV, 26% of their mean size (0.02 eV without RPBE)"}, "reaction_energy_eV": {"rev-vdW-DF2": -0.84, "r²SCAN+rVV10": -1.03, "optB88-vdW": -0.76, "RPBE": -1.18, "range": "0.42 eV, 44% of their mean size (0.27 eV without RPBE)", "signs": "agree"}, "rates": {"about": "By transition-state theory, at kT/h over the highest in free energy of the top and the two sides, with no tunnelling, diffusion or count of equivalent paths. Where two fragments meet, a constant is per site, and is to be multiplied by both coverages. The adsorbate's atoms vibrate harmonically on a rigid slab, with imaginary modes and those under 50 cm⁻¹ raised to that, which understates the entropy of what is loosely bound.", "°C": [200, 300, 400], "forward": {"rev-vdW-DF2_zero_point_change_to_the_top_eV": -0.04, "rev-vdW-DF2_prefactor_over_the_top_at_300_°C_per_s": "6.5e+12", "log10_rate_constant_per_s": {"rev-vdW-DF2": [9.7, 10.3, 10.7], "r²SCAN+rVV10": [9.8, 10.4, 10.8], "optB88-vdW": [9.6, 10.2, 10.6], "RPBE": [8.9, 9.6, 10.1], "range": [0.9, 0.8, 0.7], "range_without_RPBE": [0.2, 0.2, 0.2]}}, "backward": {"rev-vdW-DF2_zero_point_change_to_the_top_eV": -0.08, "rev-vdW-DF2_prefactor_over_the_top_at_300_°C_per_s": "9.6e+11", "log10_rate_constant_per_s": {"rev-vdW-DF2": [0.5, 2.5, 4.0], "r²SCAN+rVV10": [-1.4, 0.9, 2.6], "optB88-vdW": [1.3, 3.2, 4.5], "RPBE": [-3.9, -1.1, 0.8], "range": [5.2, 4.3, 3.7], "range_without_RPBE": [2.7, 2.3, 1.9]}}}, "in_rev-vdW-DF2": {"apart": {"SiClN(C(CH3)(NCH(CH3)2))(CH(CH3)2)*": "C to 1 Si; N to 1 Si; Si to 1 Ni and 3 Si", "SiN(C(CH3)(NCH(CH3)2))(CH(CH3)2)*": "N to 1 Si; Si to 3 Ni and 3 Si", "Cl*": "Cl to 1 Si"}, "along_the_path": {"before": {"eV_against_the_top_on_the_structures_mesh": -0.32, "parting_Si18–Cl19_Å": 2.13, "bonded": "C to 1 Si; N to 1 Si; Si to 1 Ni and 3 Si"}, "top": {"eV_against_the_top_on_the_structures_mesh": 0.0, "parting_Si18–Cl19_Å": 2.4, "bonded": "C to 1 Si; N to 1 Si; Si to 3 Si; Cl to 1 Si"}, "after": {"eV_against_the_top_on_the_structures_mesh": -0.62, "parting_Si18–Cl19_Å": 4.07, "bonded": "C to 1 Si; N to 1 Si; Si to 1 Ni and 3 Si; Cl to 1 Si"}}, "at_the_top": {"bonds_to_the_slab_Å": {"C5–Si(s)": [2.03], "N6–Si(s)": [1.76], "Si18–Si(s)": [2.3, 2.35, 2.81], "Cl19–Si(s)": [2.5]}, "own_bonds_Å": {"C1–C5": 1.53, "C5–N6": 1.48, "N6–C7": 1.48, "C7–C9": 1.53, "C7–C13": 1.53, "C5–N17": 1.5, "N17–Si18": 1.75, "Si18–Cl19": 2.4, "N17–C20": 1.49, "C20–C22": 1.53, "C20–C26": 1.53}, "bader_charge_e": -1.5, "bader_charges_e": {"C1": 0.02, "C5": 0.09, "N6": -1.37, "C7": 0.35, "C9": 0.01, "C13": 0.01, "N17": -1.38, "Si18": 1.06, "Cl19": -0.66, "C20": 0.35, "C22": 0.01, "C26": 0.02}, "work_function_eV": {"clean": 4.92, "with_it": 4.17}, "largest_move_of_a_slab_atom_Å": 0.44, "wavenumbers_cm-1": "94i 42 43 71 86 94 108 115 135 155 173 191 210 214 232 239 256 268 269 282 312 357 370 383 402 428 441 479 521 529 613 676 803 842 858 860 893 895 914 915 966 980 1030 1053 1055 1105 1109 1120 1132 1153 1163 1289 1291 1325 1335 1340 1347 1351 1362 1368 1417 1418 1422 1426 1431 1433 1439 1442 1446 1451 2901 2914 2916 2933 2941 2951 2976 2976 2980 2995 2999 3002 3011 3012 3017 3019 3033", "structure_Å": "C1 0.00 0.00 2.44; H2 -0.70 0.85 2.46; H3 0.91 0.33 1.91; H4 0.29 -0.25 3.47; C5 -0.58 -1.21 1.71; N6 0.47 -2.26 1.62; C7 0.84 -2.93 2.89; H8 0.37 -2.34 3.69; C9 2.35 -2.91 3.12; H10 2.89 -3.52 2.37; H11 2.59 -3.32 4.11; H12 2.75 -1.89 3.07; C13 0.28 -4.35 2.97; H14 0.50 -4.80 3.95; H15 0.74 -4.99 2.19; H16 -0.81 -4.35 2.81; N17 -1.88 -1.67 2.30; Si18 -2.93 -2.31 1.06; Cl19 -4.02 -4.19 2.08; C20 -2.37 -1.20 3.62; H21 -1.68 -0.43 3.98; C22 -3.75 -0.54 3.48; H23 -4.10 -0.17 4.45; H24 -3.71 0.31 2.77; H25 -4.50 -1.26 3.11; C26 -2.40 -2.32 4.67; H27 -2.72 -1.91 5.64; H28 -3.11 -3.11 4.38; H29 -1.42 -2.78 4.80; Si(s) -1.05 -0.62 -0.18; Si(s) 1.26 -2.49 0.06; Si(s) -4.65 -1.85 -0.48; Si(s) -1.73 -3.52 -0.48; Si(s) -4.35 -5.52 -0.01"}}, "notes": ["Whatever has over nine atoms other than H is in a wider cell than the rest. Each energy is taken against its own cell's clean slab."], "doubts": ["Some of these results are doubtful; see the notes after them."], "notes_on_the_results": {"doubts": ["SiClN(C(CH3)(NCH(CH3)2))(CH(CH3)2)* moves an atom of the slab by 1.02 Å, so it doesn't simply lie on the face as that was cut."]}, "run_times": ["a search for a fragment's poses with the learned potential PET-MAD (149 atoms): 1,390 s on 16 vCPUs (AMD EPYC).", "a search for a step's saddles with the learned potential PET-MAD (149 atoms): 786 s on 16 vCPUs (Intel Xeon).", "rev-vdW-DF2 search for a saddle and its ends in our DFT code, with the learned potential PET-MAD choosing the steps, 2 runs (149 atoms): 835 to 1,464 s each on 16 vCPUs (AMD EPYC).", "rev-vdW-DF2 relaxation of a slab in our DFT code (120 atoms): 55 s on 16 vCPUs (AMD EPYC).", "rev-vdW-DF2 single point on a slab in our DFT code, with a search for lower electronic states, 3 runs (120 to 149 atoms): 36 to 642 s each on 16 vCPUs (AMD EPYC).", "r²SCAN+rVV10 single point on a slab in our DFT code, with a search for lower electronic states, 2 runs (120 to 149 atoms): 214 to 776 s each on 16 vCPUs (AMD EPYC, Intel Xeon).", "optB88-vdW single point on a slab in our DFT code, with a search for lower electronic states, 2 runs (120 to 149 atoms): 69 to 105 s each on 16 vCPUs (AMD EPYC).", "RPBE single point on a slab in our DFT code, with a search for lower electronic states, 2 runs (120 to 149 atoms): 54 to 88 s each on 16 vCPUs (AMD EPYC).", "searches for saddles and their ends with a learned potential, and not DFT (149 atoms): 12 s on one shared H100.", "rev-vdW-DF2 force constants of an adsorbate by finite differences in our DFT code, 5 runs (149 atoms): 1,217 to 3,306 s each on 16 vCPUs (AMD EPYC, Intel Xeon)."]}